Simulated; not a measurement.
{"formula": "C7H12N6", "space_group": "P-1", "property": "orbital make-up of the electronic states", "method": {"name": "r²SCAN+rVV10, with Löwdin's projections of the states", "program": "our DFT code", "known_error": "In our tests on 61 crystals, our DFT code and VASP agreed within 0.05 eV on a centre and 1 point on a share nine times in ten, but another choice of orbitals often changes a share by 10 to 60% of itself, and typically moves a centre by 0.1 eV, or by 0.3 for an early metal's d and 0.7 for a metal's p."}, "notes": ["Our DFT code projects the states on free atoms' orbitals, made orthogonal by Löwdin's method, and our own script averages over energy, so counts and shares are approximate.", "A shell's centre is the mean energy of the middle 80% of its filled states, over all its element's atoms, and its marks are the means around their 10% and 90% points. Its count includes its share of the bonds, so a formally empty shell has one too.", "Energies are from the valence-band top, and states are counted down to −12 eV. A shell may have gaps between its marks, so its centre is a mean and needn't be a level. Weight in a distant band can pull a mark far out, and the centre too.", "The shares of the highest filled and the lowest empty state are means over any states that are degenerate with them. Those within 0.3 eV can differ, since a flatter band nearby can outweigh that state.", "The rest of the states lies in shells that aren't named, such as most elements' outer s, or in no orbital, as between the atoms.", "The remaining notes are on the crystal's structure and ground state.", "In a crystal of molecules, the gap in r²SCAN+rVV10 was typically 35 to 45% narrower than by G₀W₀ in our tests."], "caution": "Some of these results are doubtful; see the notes after them.", "structure": {"cell": {"a": 6.787, "b": 7.487, "c": 8.459, "alpha": 66.14, "beta": 86.87, "gamma": 87.77}, "sites": [["C", "2i", 0.0301, 0.2789, 0.3346], ["C", "2i", 0.0756, 0.2124, 0.5101], ["C", "2i", 0.1518, 0.6227, 0.7074], ["C", "2i", 0.1533, 0.2423, 0.2018], ["C", "2i", 0.2188, 0.6627, 0.4297], ["C", "2i", 0.2575, 0.0971, 0.5854], ["C", "2i", 0.3737, 0.2422, 0.1994], ["H", "2i", 0.0932, 0.1833, 0.8634], ["H", "2i", 0.1963, 0.5683, 0.8404], ["H", "2i", 0.2041, 0.64, 0.1138], ["H", "2i", 0.2234, 1.0018, 0.7203], ["H", "2i", 0.2691, 0.855, 0.0931], ["H", "2i", 0.3124, 0.009, 0.5163], ["H", "2i", 0.3102, 0.2213, 0.9363], ["H", "2i", 0.3756, 0.1947, 0.5816], ["H", "2i", 0.4337, 0.3414, 0.0726], ["H", "2i", 0.4299, 0.2856, 0.2958], ["H", "2i", 0.4351, 0.0978, 0.2179], ["H", "2i", 0.4775, 0.5616, 0.3513], ["N", "2i", 0.0475, 0.7559, 0.3747], ["N", "2i", 0.0613, 0.2096, 0.0865], ["N", "2i", 0.1727, 0.1631, 0.9683], ["N", "2i", 0.2771, 0.5925, 0.5946], ["N", "2i", 0.3169, 0.7124, 0.1353], ["N", "2i", 0.3489, 0.6398, 0.3125]], "relaxed_in": "r²SCAN+rVV10", "starting_structure": "a measured one from the Crystallography Open Database"}, "values": {"filled_shells": {"C 2p": {"electrons_per_atom": 2.7, "centre_eV": -5.79, "lower_mark_eV": -9.6, "upper_mark_eV": -2.2}, "H 1s": {"electrons_per_atom": 0.6, "centre_eV": -6.33, "lower_mark_eV": -10.0, "upper_mark_eV": -3.3}, "N 2p": {"electrons_per_atom": 3.7, "centre_eV": -4.96, "lower_mark_eV": -9.7, "upper_mark_eV": -1.0}}, "shares_within_0.3_eV_of_the_valence_band_top_percent": {"N 2p": 62, "C 2p": 30, "H 1s": 4, "the rest": 3}, "shares_within_0.3_eV_of_the_conduction_band_bottom_percent": {"C 2p": 57, "N 2p": 34, "H 1s": 4, "the rest": 5}, "shares_of_the_highest_filled_state_percent": {"N 2p": 66, "C 2p": 28, "H 1s": 4, "the rest": 3}, "shares_of_the_lowest_empty_state_percent": {"C 2p": 56, "N 2p": 36, "H 1s": 4, "the rest": 5}}, "ground_state": {"method": "r²SCAN+rVV10", "program": "our DFT code", "energy_above_hull_meV_per_atom": 202, "magnetic_order": "none"}, "notes_on_the_results": {"notes": ["What a shell has below the lowest energy that is counted, as in the 2s bands of N, O and F, is left out, so its count can be short. That limit may run through a band here, so the marks and centres of H 1s may depend on it.", "The remaining notes are on the crystal's structure and ground state.", "Its volume ends 8% smaller than in the measured structure from which it began. The calculation leaves out thermal and zero-point expansion."]}, "run_times": {"this_property": ["Our DFT code, r²SCAN+rVV10 single point with density of states (50 atoms, 4×4×4 k-mesh, 448-point k-mesh for the density of states): 89 s on 16 vCPUs (AMD EPYC)."]}}